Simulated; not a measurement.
{"material": "amorphous Si₅₇H₄₃ at 2.102 g/cm³", "family": "covalent amorphous films", "design": {"base": "Si", "second": "H", "second_percent": 43, "third": null, "third_percent": 0, "fourth": null, "fourth_percent": 0, "packing": 101}, "nominal_atomic_percent": {"H": 43.0, "Si": 57.0}, "method": "One cell of this glass, which learned potentials quenched from the melt and DFT then relaxed. One cell's values scatter about the glass's. Springs hindered gas molecules from forming while it was hot, and where there is Si they also hinder any O from bonding to C or H. The density is an input. So fast a quench leaves far more dangling bonds than a real film has, and the composition may really crystallise or unmix. VASP then calculated the cells in r²SCAN+rVV10 at one k-point, without spin. A cell counts as relaxed if no force is over 0.15 eV/Å. A learned potential proposes how the ions follow a strain or a field, and directions in which it slides are pinned. That can leave one cell's modulus a fifth too high. The moduli are Voigt's averages, an upper bound. Neighbours are counted within 0.4 Å of the sum of their covalent radii but not across four-membered rings, and their means are over the atoms other than hydrogen. The mean bond length averages each kind of bond's median, and leaves out bonds to hydrogen. The formation energy is from the elements' crystals and molecules, whose runs had their own cutoff and k-meshes, with no correction. The electrons' responses are plain r²SCAN's. The spectrum is of independent electrons on a finer mesh, with the empty bands raised by HSE06's shift. The index is at 633 nm, from ε∞ in a finite field, with that spectrum's dispersion. A defect's absorption can pull a cell's index below √ε∞.", "check_against_measurements": {"summary": "Against measurements on deposited films, at their measured densities, this method's mean error, and its root-mean-square error in a change, were: Young's modulus 15% high and 31% (9 cases, and 4 with no value); index 31% high and 76% (10 cases, and 7 with no value); dielectric constant κ 4% low and 23% (13 cases, and 1 with no value). Over amorphous materials of all sorts, they were 1% high and 2% for 50 bond lengths, and 1% high and 13% for 53 coordination numbers. The index did no better than predicting no change. No formation energy or thermal conductivity was compared.", "properties": {"Young's modulus": {"bar": "missed, with an error in a change of 31%, against a bar of 22% and 143% for predicting no change", "least_change_taken_as_resolved": "37%"}, "dielectric constant κ": {"bar": "missed, with an error in a change of 23%, against a bar of 15% and 40% for predicting no change", "least_change_taken_as_resolved": "27%"}, "mean bond length": {"bar": "missed, with an error in a change of 2.7% among films, against a bar of 2% and 22% for predicting no change", "least_change_taken_as_resolved": "4%"}, "mean coordination number": {"bar": "missed, with an error in a change of 13% (15% among films), against a bar of 10% and 69% for predicting no change", "least_change_taken_as_resolved": "17%"}}, "failed": {"refractive index": "an error in a change of 76%, against a bar of 3.5% and 18% for predicting no change"}}, "atoms_in_the_cell": {"H": 62, "Si": 83}, "density_g_per_cm3": 2.102, "youngs_modulus_gpa": 81.209, "mean_coordination": 3.988, "mean_bond_length_angstrom": 2.317, "formation_energy_ev_per_atom": 0.206, "pressure_gpa": 5.81, "bulk_modulus_gpa": 61.942, "shear_modulus_gpa": 31.685, "failures": [], "structure_from_the_learned_potential": {"cubic_cell_side_angstrom": 12.366, "positions_angstrom": {"H": [[10.732, 4.696, 11.966], [0.571, 11.928, 9.124], [5.261, 4.939, 11.894], [4.944, 5.395, 9.734], [10.764, 7.267, 6.708], [1.802, 11.138, 1.896], [2.447, 8.734, 9.868], [8.169, 3.241, 10.102], [9.0, 6.355, 11.841], [0.072, 9.914, 1.347], [11.252, 3.162, 6.19], [10.523, 2.18, 4.607], [2.492, 1.99, 2.172], [3.921, 3.721, 10.281], [8.169, 12.157, 1.681], [0.309, 9.325, 4.851], [11.356, 6.459, 8.65], [10.966, 3.153, 8.61], [7.103, 8.496, 5.869], [3.394, 5.762, 11.5], [0.283, 7.399, 10.053], [0.89, 9.655, 9.049], [2.349, 5.221, 0.928], [10.136, 3.173, 10.795], [5.14, 5.842, 8.128], [2.258, 5.129, 10.105], [4.889, 5.907, 4.002], [10.199, 10.163, 1.375], [2.205, 7.305, 11.97], [6.683, 6.463, 6.442], [5.093, 8.074, 6.649], [7.518, 11.506, 5.496], [7.074, 5.271, 10.647], [0.488, 0.099, 11.417], [8.745, 10.662, 3.935], [10.355, 12.142, 2.747], [8.623, 6.211, 7.47], [2.523, 3.44, 0.313], [7.532, 0.634, 9.752], [3.622, 4.175, 4.916], [8.932, 3.717, 12.077], [9.661, 8.328, 4.904], [7.461, 2.347, 8.194], [0.149, 1.963, 7.637], [7.478, 4.736, 8.401], [7.019, 7.324, 8.389], [8.499, 1.52, 11.72], [6.959, 0.089, 3.681], [5.642, 11.105, 4.334], [8.706, 8.394, 7.107], [11.24, 0.75, 8.06], [1.473, 0.349, 6.838], [9.571, 5.441, 9.739], [9.436, 8.542, 2.782], [10.965, 9.939, 3.451], [1.322, 1.388, 9.386], [8.909, 2.116, 6.388], [9.738, 1.482, 1.229], [3.583, 4.542, 7.28], [0.688, 4.578, 11.848], [7.877, 3.941, 6.509], [9.747, 0.365, 5.703]], "Si": [[10.073, 0.673, 8.96], [8.368, 1.362, 7.55], [5.536, 5.587, 6.753], [5.521, 1.826, 11.611], [10.261, 7.117, 2.109], [1.109, 11.967, 2.928], [3.85, 11.879, 8.567], [4.466, 8.341, 4.108], [4.241, 9.678, 11.813], [2.669, 11.7, 4.718], [2.555, 3.473, 7.48], [10.807, 0.809, 0.443], [3.963, 5.604, 5.128], [9.967, 8.452, 6.343], [11.083, 10.311, 7.044], [4.177, 6.417, 10.442], [7.025, 9.689, 1.264], [3.862, 1.846, 2.723], [5.948, 10.813, 8.274], [4.514, 9.123, 7.525], [10.995, 3.983, 7.385], [0.731, 8.156, 4.021], [0.782, 11.344, 10.471], [11.946, 4.884, 0.423], [8.196, 6.214, 1.557], [4.042, 1.756, 8.089], [8.115, 2.768, 2.693], [8.022, 4.053, 0.815], [7.704, 6.07, 3.795], [7.503, 7.871, 9.679], [10.877, 1.898, 10.75], [7.419, 0.627, 11.237], [3.144, 7.814, 8.933], [4.728, 3.906, 2.403], [7.91, 10.805, 11.788], [9.397, 6.73, 10.455], [3.581, 0.7, 11.959], [0.056, 5.715, 7.948], [11.944, 7.196, 0.63], [8.173, 9.503, 3.207], [1.339, 4.345, 9.255], [0.422, 1.296, 6.35], [7.081, 4.142, 9.691], [9.084, 4.979, 6.817], [11.456, 7.783, 10.845], [6.874, 12.183, 6.646], [5.782, 3.844, 0.372], [3.096, 11.266, 10.641], [2.806, 10.631, 6.839], [0.844, 9.581, 7.562], [6.56, 4.072, 3.808], [5.716, 7.916, 11.182], [5.337, 1.521, 6.215], [11.341, 11.363, 3.531], [0.874, 8.731, 1.742], [0.412, 1.397, 1.547], [7.801, 10.109, 9.564], [4.189, 7.291, 2.054], [4.95, 10.589, 1.473], [6.346, 7.477, 0.968], [5.08, 0.478, 1.402], [2.906, 5.334, 2.301], [5.064, 2.981, 9.703], [1.7, 2.985, 5.351], [0.732, 2.393, 10.299], [1.56, 7.396, 7.27], [1.884, 2.166, 12.289], [6.801, 8.117, 4.475], [10.139, 3.243, 3.644], [1.032, 4.636, 3.669], [11.109, 12.157, 5.67], [3.464, 1.477, 4.887], [6.318, 3.565, 6.007], [7.219, 0.701, 2.36], [2.586, 7.409, 5.19], [11.652, 6.331, 3.895], [10.119, 10.969, 0.133], [2.778, 8.314, 0.537], [11.285, 10.043, 10.781], [9.724, 5.315, 4.679], [4.393, 10.578, 3.717], [12.011, 3.447, 2.271], [9.962, 10.753, 9.027]]}}, "structure_relaxed_by_dft": {"cubic_cell_side_angstrom": 12.366, "positions_angstrom": {"H": [[10.595, 4.677, 12.169], [0.499, 11.876, 9.131], [5.286, 4.929, 11.875], [5.095, 5.487, 9.724], [10.825, 7.31, 6.74], [1.757, 11.015, 1.958], [2.45, 8.722, 9.881], [8.27, 3.25, 9.997], [9.02, 6.362, 11.79], [0.076, 9.826, 1.184], [11.225, 3.135, 6.148], [10.461, 2.168, 4.604], [2.478, 2.038, 2.19], [4.026, 3.793, 10.134], [8.194, 12.164, 1.802], [0.386, 9.34, 4.803], [11.345, 6.404, 8.681], [10.827, 3.13, 8.576], [7.077, 8.411, 5.969], [3.429, 5.683, 11.424], [0.284, 7.501, 9.92], [0.847, 9.628, 9.089], [2.327, 5.219, 0.902], [10.219, 3.2, 10.807], [5.152, 5.798, 8.149], [2.2, 5.088, 10.168], [4.904, 5.887, 4.033], [10.209, 10.14, 1.46], [2.295, 7.258, 11.928], [6.697, 6.42, 6.42], [5.104, 8.098, 6.662], [7.545, 11.423, 5.568], [7.16, 5.29, 10.583], [0.448, 0.103, 11.43], [8.37, 10.949, 4.029], [10.293, 12.208, 2.807], [8.614, 6.253, 7.341], [2.496, 3.465, 0.263], [7.793, 0.614, 9.89], [3.698, 4.102, 4.921], [8.907, 3.725, 11.983], [9.673, 8.346, 4.913], [7.344, 2.272, 8.237], [0.11, 2.039, 7.665], [7.609, 4.816, 8.314], [7.01, 7.344, 8.38], [8.478, 1.516, 11.972], [6.859, 0.303, 3.731], [5.584, 11.111, 4.331], [8.742, 8.396, 7.162], [11.201, 0.758, 8.041], [1.456, 0.389, 6.886], [9.57, 5.441, 9.667], [9.296, 8.905, 3.035], [10.917, 9.955, 3.523], [1.371, 1.312, 9.33], [8.832, 2.092, 6.427], [9.797, 1.496, 1.279], [3.572, 4.587, 7.324], [0.476, 4.204, 11.695], [7.91, 3.95, 6.396], [9.733, 0.424, 5.777]], "Si": [[10.061, 0.685, 8.983], [8.314, 1.333, 7.6], [5.541, 5.564, 6.764], [5.543, 1.866, 11.415], [10.353, 7.313, 2.068], [1.07, 11.901, 2.951], [3.828, 11.929, 8.585], [4.445, 8.293, 4.154], [4.236, 9.698, 11.808], [2.638, 11.695, 4.743], [2.58, 3.48, 7.49], [10.824, 0.782, 0.465], [3.967, 5.558, 5.137], [9.984, 8.469, 6.354], [11.068, 10.353, 7.075], [4.218, 6.42, 10.424], [6.933, 9.695, 1.366], [3.854, 1.828, 2.722], [5.911, 10.805, 8.341], [4.489, 9.122, 7.539], [10.955, 3.951, 7.348], [0.722, 8.149, 3.954], [0.747, 11.331, 10.494], [11.951, 4.736, 0.397], [8.31, 6.3, 1.486], [4.109, 1.792, 8.022], [8.148, 2.813, 2.602], [8.041, 4.126, 0.737], [7.729, 6.154, 3.716], [7.505, 7.88, 9.677], [10.898, 1.886, 10.768], [7.456, 0.635, 11.348], [3.132, 7.796, 8.934], [4.765, 3.867, 2.347], [7.864, 10.787, 11.887], [9.434, 6.731, 10.404], [3.671, 0.73, 11.952], [0.031, 5.654, 7.969], [12.034, 7.001, 0.584], [8.036, 9.677, 3.347], [1.331, 4.29, 9.277], [0.416, 1.349, 6.391], [7.205, 4.188, 9.59], [9.099, 5.029, 6.686], [11.509, 7.744, 10.843], [6.867, 12.123, 6.681], [5.806, 3.797, 0.309], [3.07, 11.292, 10.657], [2.766, 10.643, 6.877], [0.816, 9.563, 7.6], [6.606, 4.144, 3.723], [5.715, 7.943, 11.202], [5.39, 1.475, 6.152], [11.273, 11.392, 3.569], [0.862, 8.655, 1.658], [0.478, 1.33, 1.53], [7.783, 10.132, 9.636], [4.208, 7.273, 2.066], [4.848, 10.572, 1.507], [6.37, 7.462, 0.983], [5.056, 0.434, 1.44], [2.934, 5.291, 2.262], [5.184, 3.064, 9.553], [1.732, 2.992, 5.358], [0.768, 2.298, 10.262], [1.523, 7.363, 7.28], [1.933, 2.148, 12.256], [6.776, 8.133, 4.543], [10.165, 3.223, 3.597], [1.093, 4.624, 3.685], [11.098, 12.22, 5.708], [3.465, 1.466, 4.88], [6.324, 3.578, 5.916], [7.194, 0.75, 2.349], [2.539, 7.331, 5.18], [11.672, 6.33, 3.767], [10.087, 10.942, 0.215], [2.812, 8.286, 0.511], [11.269, 10.008, 10.865], [9.744, 5.34, 4.538], [4.335, 10.523, 3.744], [12.093, 3.376, 2.295], [9.962, 10.761, 9.09]]}}, "run_times": ["melt and quenches on learned NEPs in LAMMPS, and an anneal on PET-MAD-S 1.6, 6 runs (144 to 145 atoms): 9,229 to 12,165 s each on 4 vCPUs (AMD EPYC).", "r²SCAN+rVV10 relaxation in VASP, 6 runs (144 to 145 atoms): 394 to 1,805 s each on 16 vCPUs (AMD EPYC).", "r²SCAN response to a field in VASP, 2 runs (144 atoms): 1,354 to 1,661 s each on 16 vCPUs (AMD EPYC).", "r²SCAN+rVV10 force constants in VASP, 2 runs (144 atoms): 1,376 to 1,746 s each on 16 vCPUs (AMD EPYC).", "r²SCAN+rVV10 elastic constants in VASP, 6 runs (144 to 145 atoms): 776 to 1,287 s each on 16 vCPUs (AMD EPYC).", "HSE06 levels in VASP, 4 runs (144 atoms): 73 to 344 s each on 16 vCPUs (AMD EPYC).", "r²SCAN optical spectrum in VASP, 4 runs (144 atoms): 331 to 385 s each on 16 vCPUs (AMD EPYC).", "r²SCAN response to a field in VASP, with no result, 2 runs: 33 to 142 s each on 16 vCPUs (AMD EPYC)."]}